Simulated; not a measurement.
{"formula": "SrCaTi2O6", "space_group": "Pmc2_1", "property": "spin–orbit splittings at the band edges", "method": {"name": "r²SCAN with spin–orbit coupling", "program": "dft", "known_error": "In our tests on 11 semiconductors with no atom heavier than tellurium, r²SCAN's split-off energies were typically 5% under the measured ones (in Carrier and Wei, arXiv:cond-mat/0403409), while its gaps are usually too narrow, and its spin splittings have had only one test against measurement (Sakano et al., arXiv:1205.3005)."}, "notes": ["The bands, and so the gap, were made self-consistent with spin–orbit coupling, with no atom moved.", "Coordinates of k are in the reciprocal axes of the conventional cell.", "The remaining notes are on the crystal's structure and ground state.", "The gap in r²SCAN is typically 20 to 30% too narrow, by our tests."], "structure": {"cell": {"a": 7.712, "b": 5.474, "c": 5.499}, "sites": [["Sr", "2a", 0, 0.2512, 0], ["Ca", "2b", 0.5, 0.2449, 0.0496], ["Ti", "4c", 0.255, 0.2541, 0.5239], ["O", "2a", 0, 0.2049, 0.5101], ["O", "2b", 0.5, 0.3168, 0.4894], ["O", "4c", 0.2286, 0.4738, 0.2286], ["O", "4c", 0.287, 0.0289, 0.783]], "relaxed_in": "r²SCAN", "starting_structure": "a calculated one from the Alexandria database"}, "values": {"r²SCAN_gap_without_the_coupling_eV": 2.76, "r²SCAN_gap_with_the_coupling_eV": 2.75, "valence_top_at": "zone-boundary point k = (0, 0.5, 0.5)", "conduction_bottom_at": "Γ", "valence_spin_splitting_meV": 0, "conduction_spin_splitting_meV": 0, "conduction_spin_splitting_coefficient_α_eV_Å": "under 0.05"}, "ground_state": {"method": "r²SCAN", "program": "dft", "energy_above_hull_meV_per_atom": 13, "magnetic_order": "none"}, "notes_on_the_results": {"notes": ["Without the coupling, neither edge is a threefold level that lies clear of the other bands, so no split-off energy is given.", "Spins at the valence edge: the band's two branches lie within 1 meV of each other. At the zone-boundary point k = (0, 0.5, 0.5) the level is fourfold, or nearly, so no one linear coefficient describes it.", "Spins at the conduction edge: the band's two branches lie within 1 meV of each other. Near Γ they have no splitting that is linear in k, or one with a coefficient under 0.05 eV Å. The fit gives about 0.007, which is too small to be resolved here."]}, "run_times": {"this_property": ["r²SCAN+SOC single point with band energies (20 atoms, 36 k-points, with a search for the band edges over many further k-points): 74 s on 16 vCPUs (AMD EPYC)."]}}